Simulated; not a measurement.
{"formula": "SrRhAgAs", "space_group": "P4/nmm", "property": "relaxed structure and formation energy", "method": {"name": "r²SCAN", "program": "dft", "known_error": "On compounds other than oxides and halides in our tests, it missed measured formation enthalpies by 0.06 eV per atom and volumes by 1.6% on average. Its competing phases and elements may have used any of our builds. Put on one zero, their energies agreed within 0.13 meV per atom in nine of ten, but about one magnetic run in fifty ended in another state."}, "notes": ["A learned potential took the relaxation's first steps, and DFT finished it. No distortion of lower symmetry was looked for, except any that an order of spins or orbitals brings, so the crystal may be unstable against one.", "The hull is built from a list of measured and predicted phases of these elements, in the same method. Most of those were relaxed by a learned potential and then loosely by DFT, which in a few left the potential's cell as it was.", "In our tests the cohesive energies of 22 transition metals missed by 0.4 eV per atom on average, and a compound carries its elements' errors in proportion.", "The states at the Fermi level are averaged over about 0.1 eV.", "The formation energy is relative to fcc Sr (ferromagnetic in r²SCAN, unlike the real metal; the moments lower that metal by about 8 meV per Sr atom), fcc Rh, fcc Ag and black As (not its usual form).", "Our list of phases has no other structure of this formula, so none was compared."], "values": {"formation_energy_eV_per_atom": -0.64, "energy_above_hull_meV_per_atom": 109, "cohesive_energy_eV_per_atom": 3.88, "band_gap_eV": 0.0, "states_at_fermi_level_per_eV_per_atom": 0.33, "unenhanced_sommerfeld_coefficient_mJ_per_K2_per_mol_of_atoms": 0.78, "density_g_per_cm3": 6.91, "volume_Å3_per_atom": 22.43, "magnetic_order": "none", "dimensions_of_bonding": 3, "is_polar": false, "nearest_neighbours_Å": {"Rh–As": 2.46, "Ag–Ag": 2.83, "Sr–As": 3.17}, "neighbours": {"Sr": "4 As at 3.17 Å and 4 Ag at 3.39 Å", "Rh": "4 As at 2.46 Å and 4 Rh at 2.83 Å [RhAs₄ tetrahedron]", "Ag": "4 Ag at 2.83 Å and 4 Sr at 3.39 Å", "As": "4 Rh at 2.46 Å and 4 Sr at 3.17 Å"}, "shortest_distances_of_other_pairs_Å": {"Sr–Rh": 3.5, "Sr–Sr": 4.0}, "lowest_mixture_of_other_formulas": [{"formula": "SrRhAs", "space_group": "P2_13", "share_of_atoms": 0.75, "formation_energy_eV_per_atom": -0.998, "structure_is_from": "OQMD"}, {"formula": "Ag", "share_of_atoms": 0.25}], "energy_above_that_mixture_meV_per_atom": 109}, "structure": {"origin_choice": 2, "cell": {"a": 3.999, "c": 11.222}, "sites": [["Sr", "2c", 0.25, 0.25, 0.2565], ["Rh", "2a", 0.75, 0.25, 0], ["Ag", "2b", 0.75, 0.25, 0.5], ["As", "2c", 0.25, 0.25, 0.872]], "relaxed_in": "r²SCAN", "before_relaxation": {"source": "a calculated one from the Alexandria database", "space_group": "P4/nmm", "origin_choice": 2, "cell": {"a": 4.043, "c": 11.21}, "sites": [["Sr", "2c", 0.25, 0.25, 0.2546], ["Rh", "2a", 0.75, 0.25, 0], ["Ag", "2b", 0.75, 0.25, 0.5], ["As", "2c", 0.25, 0.25, 0.8702]]}}, "notes_on_the_results": {"notes": ["Through its 4 As, Sr shares edges with 4 Sr and 4 Rh, and corners with 4 Sr (Sr–As–Sr 126°) and 8 Rh. Through its 4 As, Rh shares edges with 4 Sr and 4 Rh, and corners with 8 Sr and 4 Rh (Rh–As–Rh 109°). That count leaves out Ag.", "No lower state came from starting with parallel or opposed spins."]}, "run_times": {"relaxation_and_ground_state": ["The learned potential PET-MAD, first guess at the structure, which DFT may not use (8 atoms): 10 s on 4 vCPUs (Intel Xeon).", "r²SCAN single point, 10 runs: from 8 s (8 atoms, 196 k-points, light settings) to 26 s (16 atoms, 98 k-points, spin-polarised, light settings) on 4 vCPUs (AMD EPYC), summing to 2.1 min.", "r²SCAN single point, 2 runs (16 atoms, spin-polarised, light settings): 15 s (100 k-points) and 19 s (128 k-points) on 16 vCPUs.", "r²SCAN relaxation (8 atoms, 200 k-points, 5 steps): 16 s on 4 vCPUs (AMD EPYC).", "r²SCAN single point with band energies (8 atoms, 256 k-points, bands at 126 k-points): 20 s on 4 vCPUs (AMD EPYC).", "Together these used 20 vCPU-minutes."]}}